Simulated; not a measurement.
{"formula": "BaTi5O11", "space_group": "P2_1/c", "property": "point defect", "of": {"defect": "Al on Ti's site", "site": ["Ti", "4e", 0.4906, 0.1743, 0.07]}, "method": {"name": "r²SCAN supercell at one k-point, searched from several starting structures in PBEsol, relaxed in VASP, given its energies by single points in our DFT code, corrected for its size, and set against HSE06's band edges, with VASP's changes of energy in a larger supercell of 272 atoms", "program": "VASP 6.6.1 for the supercells' structures, with our DFT code for their energies, our DFT code for the band edges and the permittivity, and pydefect 0.10.1 for the correction", "known_error": "Twenty-four acceptors' levels were 0.26 eV from measured ones on average, and mostly too deep; formation energies were 0.5 eV off for Schottky and Frenkel pairs, nearly all in halides, and a like calculation of neutral oxygen vacancies was 0.8 eV off; those tests had no larger supercell, with which 21 acceptors' error fell from 0.22 to 0.16 eV. All those tests but the oxygen vacancies' had VASP's energies for the supercells, and not our DFT code's. The cells weren't relaxed again in our DFT code, which would usually change the energies only slightly."}, "notes": ["The remaining notes are on the crystal's structure and ground state.", "In a wide-gap oxide of Ti, V, Nb, Ta, Mo or W, the gap in r²SCAN is typically 0 to 15% below the measured edge of absorption, by our tests."], "caution": "Some of these results are doubtful; see the notes after them.", "values": {"host_band_gap_eV": 4.29, "stable_charges": [-1], "further_charges_may_be_stable": true, "transition_levels": [], "formation_energy_with_fermi_level_at_valence_band_top_eV": {"-1": 2.69}, "formation_energy_with_fermi_level_in_mid_gap_eV": 0.55, "growth_for_these_energies": {"favours_the_defect": "most", "chemical_potentials_from_elements_at_0_K_eV": {"Al": -6.62, "Ti": -7.78}, "in_equilibrium_with": ["O₂ gas at 1000 K and 1 bar", "solid TiO₂ from the Materials Project", "solid Al₂O₃ from the Materials Project"]}}, "structure": {"cell": {"a": 7.545, "b": 14.091, "c": 9.939, "beta": 130.28}, "sites": [["Ba", "4e", 0.0344, 0.0823, 0.2346], ["Ti", "4e", 0.0239, 0.661, 0.6559], ["Ti", "4e", 0.2395, 0.1758, 0.6894], ["Ti", "4e", 0.295, 0.6611, 0.0512], ["Ti", "4e", 0.4764, 0.5095, 0.7314], ["Ti", "4e", 0.4906, 0.1743, 0.07], ["O", "4e", 0.0195, 0.6037, 0.84], ["O", "4e", 0.0123, 0.7477, 0.0063], ["O", "4e", 0.2114, 0.5716, 0.6713], ["O", "4e", 0.2346, 0.2394, 0.8709], ["O", "4e", 0.2474, 0.0871, 0.0254], ["O", "4e", 0.2666, 0.7412, 0.8749], ["O", "4e", 0.2809, 0.0833, 0.5835], ["O", "4e", 0.2991, 0.5909, 0.2281], ["O", "4e", 0.4799, 0.2412, 0.2428], ["O", "4e", 0.4988, 0.0979, 0.9119], ["O", "4e", 0.5063, 0.5745, 0.1065]], "relaxed_in": "r²SCAN", "starting_structure": "a measured one from the Crystallography Open Database"}, "ground_state": {"method": "r²SCAN", "program": "our DFT code", "energy_above_hull_meV_per_atom": 1, "magnetic_order": "none"}, "notes_on_the_results": {"notes": ["Charges from +1 to −1 were calculated, in a supercell of 136 atoms whose images lie 9.9 Å apart. There, at one mean-value k-point, away from Γ, VASP relaxed 108 defect structures with PBEsol, and then, with r²SCAN, the best at each charge that the defect held. A relaxation stops, often at its first step in the second functional, once it is predicted to gain under 4 meV more in the first or 8 meV in the second, and that gain is counted. One that runs out of steps may have up to 50 meV left. The size correction (after Kumagai and Oba) uses a static permittivity of 41 to 60 by axis. Each of three sites of Ti had its own search through the charges. The numbers here are for the site Ti5, on which the defect costs least in r²SCAN, to within 0.05 eV, at a charge of +1. Of the five sites that Ti has, only three were calculated.", "Aligned by the mean electrostatic potential, HSE06's valence-band top lies 0.66 eV below r²SCAN's, and its conduction-band bottom 0.51 eV above r²SCAN's, whose gap is 3.12 eV with the supercell's settings. Unless it is said below, a deep level stays put while those edges move, so its depth changes by that edge's shift.", "The formation energies and levels are from single points in our DFT code with r²SCAN, at the same k-point, on the structures that VASP relaxed: the perfect cell's and the defect's at charges of +1, 0 and −1, and also as the trapped hole distorts it. The elements' energies are our DFT code's too, as the chemical potentials are. The structures, the spins, the orbitals that decide which states count, the changes in the larger supercell and the relaxation that follows a capture are VASP's. So are r²SCAN's own gap and band edges above. Any other structure's energy is VASP's, plus the two codes' difference at the nearest of those charges.", "With r²SCAN, VASP also relaxed the states that are stable or nearly so in a larger supercell, of 272 atoms whose images lie 15.3 Å apart, and corrected them likewise. That changed their energies by +0.02 eV at +1, 0.00 eV at 0, 0.00 eV at 0 with the hole trapped and 0.00 eV at −1. The results include those changes, while the structures, the relaxation that follows a capture and any other state's energy are the first cell's. Counting from the valence-band top, the first cell alone gave (+1/−1) at 1.17 eV. Not all of that is settled.", "At a charge of −1, it has 6 O at 1.86 to 1.95 Å, where Ti had 6 O at 1.88 to 2.01 Å. At a charge of +1, it has 6 O at 1.80 to 2.03 Å, where Ti had 6 O at 1.88 to 2.01 Å, and two O have formed a bond of 1.53 Å.", "These energies put the crystal 1 meV per atom above its competing phases of other formulas, which is within the functional's error, so it is taken as level with them, which narrows the chemical potentials' range or fixes them.", "The following capture's numbers are only for information, and aren't settled, since the energy of one of its two charges isn't. At a charge of 0 the defect can capture an electron from the conduction-band bottom, which frees 3.37 eV. The atoms then move, by 2.2 amu^½ Å in mass-weighted distance, and give 1.23 eV to phonons, so the emission peaks at 2.14 eV. Of that relaxation, 0.27 eV is the correction for the cell's size, mostly for the ions' polarisation beyond it. The motion and its forces are only those within the cell. By the forces that set off that motion, the phonons' mean energy is 65 meV, and so the Huang–Rhys factor is 19. That makes the band 0.66 eV wide at half its height in the cold, and 0.72 eV at 300 K. The two states' parabolas cross 0.93 eV up, which is the classical barrier to capture without light. Any error in HSE06's gap passes into these energies. This capture is at the level (0/−1), 0.92 eV above the valence-band top and 3.37 eV below the conduction-band bottom. That isn't among the levels above, since the state at a charge of 0 misses being stable by 0.24 eV where it comes nearest. In that state, with one unpaired electron and 79% of the atoms' spin on two O, it has 6 O at 1.86 to 1.95 Å, where Ti had 6 O at 1.88 to 2.01 Å.", "The levels on the other sites are only for information, and are from r²SCAN's energies in the first supercell, counted from HSE06's valence-band top. On Ti3 it costs 0.27 eV more in mid-gap, and has (+1/−1) at 1.30 eV. On Ti4 it costs 0.41 eV more in mid-gap, and has (+3/+2) at 1.18 eV; (+2/−1) at 1.22 eV.", "At a charge of +1, but for the move of the valence-band top to HSE06's, holes are bound hardly more deeply than in the perfect crystal, if at all, and may lie on the host. So that charge isn't counted. Whether a charge more positive than −1 is stable isn't known, since that turns on an energy that this method can't give.", "These numbers aren't settled, and are only for information. With the Fermi level at the valence-band top, the formation energy came out at 0.38 eV at a charge of +1 and 1.78 eV at 0. Counted from the valence-band top, the runs put the level (+1/−1) at 1.16 eV.", "O₂ is taken as no richer than at 1000 K and 1 bar, and all else is at 0 K. With the Fermi level less than 1.59 eV below the conduction-band bottom its energy is below zero, so it would form until it had pushed the Fermi level back.", "This Al has no valence electron left to give once the defect's charge is −1, so at +1 the further holes are on the host's atoms. Only the nearest neighbours are listed, so longer bonds may be left out. An element's sites are numbered in the order in which the structure lists them. In such a compound of Ti, HSE06's gap may be too wide as well as too narrow, and the levels' depths err with it. The edges' error also passes into the formation energies of charged states, and of those with a shallow or localised carrier."]}, "run_times": {"this_property": ["Our DFT code, r²SCAN single point, 6 runs: from 27 s (68 atoms, 12 k-points) to 4.7 min (136 atoms, 1 k-point, spin-polarised) on 4 vCPUs (Intel Xeon), summing to 12 min.", "Our DFT code, HSE06 single point with band energies (68 atoms, 8 k-points, bands at 4 k-points): 9.8 min on 32 vCPUs (Intel Xeon).", "Our DFT code, r²SCAN single point with band energies, 2 runs (68 atoms, 24 k-points): 56 s (bands at 4 k-points) and 91 s (bands at 12 k-points) on 4 vCPUs.", "Our DFT code, r²SCAN DFPT Γ-point phonons, permittivity and Born charges with their ground state (68 atoms, 12 k-points, further k-points of its own for the field's response): 8.8 min on 16 vCPUs (AMD EPYC).", "pydefect, finite-size charge corrections, 120 runs: 2 to 9 s each on 4 vCPUs (AMD EPYC), summing to 7.0 min.", "Its runs, timed or not, include those on the perfect crystal, and any on an element, but not those behind its hull of competing phases."]}}